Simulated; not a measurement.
{"formula": "SrLaNi10", "space_group": "Pmmm", "property": "magnetic ground state among collinear orders", "method": {"name": "r²SCAN", "program": "dft", "known_error": "On metals of V to Ni other than oxides and halides in our tests, it told rightly whether a magnet has a net moment or is an antiferromagnet in 82 of 96, made strong magnets' net moments 14% too large on average, and gave moments to 13 of 22 that have no magnetic order. Its competing phases and elements may have used any of our builds. Put on one zero, their energies agreed within 0.13 meV per atom in nine of ten, but about one magnetic run in fifty ended in another state."}, "notes": ["The moments are spins alone, and a site's is that within a sphere whose radius is about 0.4 of its atom's shortest bond.", "A label such as Ni1 counts that element's sites, in the structure's order.", "Moments that are too large can reverse the polarisation's sign, as they do in iron.", "In our tests r²SCAN made most magnetic metals' net moments too large, a few by over half. A weak moment can be several times too large, and even a large one may not be real."], "caution": "Some of these results are doubtful; see the notes after them.", "values": {"magnetic_order": "ferromagnetic", "kind_of_order_is_decided_in_this_method": true, "net_moment_μB_per_formula_unit": 4.2, "magnetisation_T": 0.29, "site_moments_μB": {"Sr": -0.04, "La": -0.09, "Ni1": 0.52, "Ni2": 0.58, "Ni3": 0.44, "Ni4": 0.5, "Ni5": 0.55}, "spin_polarisation_at_fermi_level_percent": -61, "list_of_orders": [{"order": "parallel spins", "energy_meV_per_magnetic_atom": 0}, {"order": "no moments", "energy_meV_per_magnetic_atom": 37}]}, "structure": {"cell": {"a": 3.917, "b": 4.989, "c": 8.633}, "sites": [["Sr", "1a", 0, 0, 0], ["La", "1g", 0, 0.5, 0.5], ["Ni", "1d", 0.5, 0, 0.5], ["Ni", "1f", 0.5, 0.5, 0], ["Ni", "2q", 0, 0, 0.3365], ["Ni", "2r", 0, 0.5, 0.1702], ["Ni", "4v", 0.5, 0.2512, 0.252]], "relaxed_in": "r²SCAN", "starting_structure": "a calculated one from the Alexandria database"}, "ground_state": {"method": "r²SCAN", "program": "dft", "energy_above_hull_meV_per_atom": 20}, "notes_on_the_results": {"notes": ["By their coarse meshes of k-points, the list's energies can be several meV off.", "The polarisation is averaged over about 0.1 eV, and is negative since it favours the minority spin.", "This is the lowest state found from 12 collinear starts. The list's distances and energies, per Ni, are from rougher runs with fewer k-points, on the structure relaxed from parallel spins. With the two compared states relaxed and with the full k-points, the best other state lies 36 meV per Ni higher."]}}